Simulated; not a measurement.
{"formula": "Rb2CuCl4", "space_group": "Cmce", "property": "magnetic ground state among collinear orders", "method": {"name": "r²SCAN+rVV10", "program": "dft", "known_error": "On insulators without a U in our tests, it told rightly whether a magnet has a net moment or is an antiferromagnet in 124 of 135, missed measured ordered moments by 0.4 μB on average, and gave an order to 9 of 22 that really have none. Its competing phases and elements may have used one too. Put on one zero, their energies agreed within 0.13 meV per atom in nine of ten, but about one magnetic run in fifty ended in another state."}, "notes": ["The moments are spins alone, and a site's is that within a sphere whose radius is about 0.4 of its atom's shortest bond.", "A label such as Cl1 counts that element's sites, in the structure's order.", "Without a U, the gap in r²SCAN+rVV10 of a compound with moments on an open d shell can be several times too narrow."], "caution": "Some of these results are doubtful; see the notes after them.", "values": {"magnetic_order": "ferromagnetic", "kind_of_order_is_decided_in_this_method": false, "net_moment_μB_per_formula_unit": 1.0, "magnetisation_T": 0.06, "site_moments_μB": {"Cu": 0.59, "Cl1": 0.09, "Cl2": 0.08}, "list_of_orders": [{"order": "spins opposed in none of the Cu–Cu pairs at 4.97 Å and all at 8.54 Å", "energy_meV_per_magnetic_atom": -0.2}, {"order": "parallel spins", "energy_meV_per_magnetic_atom": 0}, {"order": "spins opposed in 1/4 of the Cu–Cu pairs at 4.97 Å and 1/4 at 8.54 Å", "energy_meV_per_magnetic_atom": 4.2}, {"order": "spins opposed in half of the Cu–Cu pairs at 4.97 Å and none at 8.54 Å", "energy_meV_per_magnetic_atom": 8.5}, {"order": "spins opposed in all of the Cu–Cu pairs at 4.97 Å and all at 8.54 Å", "energy_meV_per_magnetic_atom": 27}]}, "structure": {"cell": {"a": 15.575, "b": 7.033, "c": 7.034}, "sites": [["Rb", "8d", 0.3603, 0, 0], ["Cu", "4a", 0, 0, 0], ["Cl", "8d", 0.1518, 0, 0], ["Cl", "8f", 0, 0.2285, 0.2285]], "relaxed_in": "r²SCAN+rVV10", "starting_structure": "a measured one from the Crystallography Open Database"}, "ground_state": {"method": "r²SCAN+rVV10", "program": "dft", "energy_above_hull_meV_per_atom": 0}, "notes_on_the_results": {"notes": ["By their coarse meshes of k-points, the list's energies can be several meV off.", "The magnetic order is undecided, since the lowest states are too close to rank with confidence. One of them has opposed spins and no net moment, and the values are for another. The pairs that Cl bridges at over 140° are Cu–Cl–Cu at 4.97 Å (180°).", "No state is clearly lower than this one, of those found from ten collinear starts. The list's distances and energies, per Cu, are from rougher runs with fewer k-points, on the structure relaxed from parallel spins. With the full k-points, and relaxed only where that promised a gain, the best other state lies 0.2 meV per Cu lower. That is so slight that parallel spins are shown by convention. The list leaves out further states, from +8.5 up."]}}